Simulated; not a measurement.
{"formula": "CuMgVO4", "space_group": "Cmcm", "property": "point defect", "of": {"defect": "V vacancy"}, "method": {"name": "HSE06 supercell at one k-point, with the atoms held where r²SCAN left them after a search in PBEsol, and corrected for its size", "program": "VASP 6.6.1, with our DFT code for the band gap and the permittivities, and pydefect 0.10.1 for the correction"}, "notes": ["Charges from +1 to −5 were calculated, in a supercell of 84 atoms whose images lie 9.6 Å apart. There, at one mean-value k-point, away from Γ, VASP relaxed 49 defect structures with PBEsol, and then, with r²SCAN, the best at each charge that the defect held. A relaxation stops, often at its first step in the second functional, once it is predicted to gain under 4 meV more in the first or 8 meV in the second, and that gain is counted. One that runs out of steps may have up to 50 meV left. The size correction (after Kumagai and Oba) uses a static permittivity of 9.6 to 16.5 by axis.", "Each charge's spin was chosen at a k-point that splits degenerate levels, and in PBEsol unless another came close there, so a higher one may be the true one. Only the nearest neighbours are listed, so longer bonds may be left out.", "The remaining notes are on the crystal's structure and ground state.", "r²SCAN binds monovalent Cu in oxides too weakly against divalent Cu and the metal, by about 0.1 eV for each Cu atom in our test against measurement. So it makes Cu₂O unstable against CuO and Cu, though the real one is stable.", "r²SCAN puts Cu's and Ag's filled d levels too high, so such a compound's gap is typically 0.8 to 1.5 eV too narrow, and can close."], "caution": "Some of these results are doubtful; see the notes after them.", "values": {"host_band_gap_eV": 2.64, "stable_charges": [0, -1, -2, -3, -4], "further_charges_may_be_stable": true, "transition_levels": [{"charges": "0/-1", "above_valence_band_eV": null, "below_conduction_band_eV": null}, {"charges": "-1/-2", "above_valence_band_eV": 1.06, "below_conduction_band_eV": 1.58}, {"charges": "-2/-3", "above_valence_band_eV": 2.19, "below_conduction_band_eV": 0.45}, {"charges": "-3/-4", "above_valence_band_eV": 2.59, "below_conduction_band_eV": 0.05}]}, "structure": {"cell": {"a": 5.7, "b": 8.624, "c": 6.246}, "sites": [["Cu", "4c", 0, 0.3362, 0.25], ["Mg", "4a", 0, 0, 0], ["V", "4c", 0, 0.6436, 0.25], ["O", "8f", 0, 0.2412, 0.5299], ["O", "8g", 0.2479, 0.0231, 0.25]], "relaxed_in": "r²SCAN", "starting_structure": "a calculated one from the Materials Project"}, "ground_state": {"method": "r²SCAN", "program": "our DFT code", "energy_above_hull_meV_per_atom": 19, "magnetic_order": "none"}, "notes_on_the_results": {"notes": ["VASP then ran HSE06 on five of the defect's structures and on the perfect cell, with the atoms held. Those are the states that were stable in r²SCAN or might become so, and the hybrid hasn't tested any other charge. The valence-band top is the perfect cell's highest level, moved by r²SCAN's step from its k-point to the true top, and the gap of 2.6 eV is HSE06's by our DFT code.", "As the Fermi level rises through the gap, the defect's charge goes from 0 to −1, then −2, then −3, then −4. (0/−1) isn't settled: at a charge of 0, a further hole may well be held like the one before it, but this method can't show by how much. (−1/−2) lies 1.06 eV above the valence-band top and 1.58 eV below the conduction-band bottom. (−2/−3) lies 2.19 eV above the valence-band top and 0.45 eV below the conduction-band bottom. (−3/−4) lies 2.59 eV above the valence-band top and 0.05 eV below the conduction-band bottom. It isn't known whether the defect can turn positive.", "Counting from the valence-band top, the study from r²SCAN's energies, in the same gap, has (0/−1) not settled; (−1/−2) at 1.58 eV; (−2/−3) at 2.32 eV.", "At a charge of −4, with one unpaired electron and 76% of the atoms' spin on one V and two Cu, one Cu atom nearby moves 1.6 Å towards the site, and then has 5 O at 2.00 to 2.22 Å, while 2 other Cu atoms move 1.2 to 1.6 Å towards the site. At a charge of −3, with two unpaired electrons and 69% of the atoms' spin on two Cu, one Cu atom nearby moves 1.6 Å towards the site, and then has 5 O at 1.91 to 2.18 Å, while 2 other Cu atoms move 1.2 to 1.5 Å towards the site. At a charge of −2, with three unpaired electrons and 67% of the atoms' spin on three Cu, one Cu atom nearby moves 1.6 Å towards the site, and then has 6 O at 1.97 to 2.37 Å, while 2 other Cu atoms move 1.1 to 1.6 Å towards the site. At a charge of −1, with four unpaired electrons and 74% of the atoms' spin on three Cu and two O, one Cu atom nearby moves 1.6 Å towards the site, and then has 6 O at 1.96 to 2.37 Å, while one other Cu atom moves 1.6 Å towards the site.", "At a charge of −4, HSE06 leaves a force of 3.2 eV/Å, net of any in the perfect cell, on an atom, so that state might gain up to some tenths of an eV by relaxing.", "At a charge of −3 or above, the vacancy's holes can bond the anions around it in many ways. So further starting structures brought those anions together, or moved one towards the empty site. The most promising new structures, if any, were also relaxed in r²SCAN, and count where it finds them clearly lower. A still lower one isn't ruled out. That near the conduction-band bottom, and at so high a charge, (−3/−4) may not lie in the gap at all, given the error of the correction for the cell's size.", "These further numbers aren't settled. By HSE06's own states, at 0, −1, −2, −3 and −4, (0/−1) lies 1.05 eV inside the valence band.", "In the study in r²SCAN, the last electron at a charge of −3 and −4 is bound hardly more deeply, if at all, than one that traps itself in the perfect crystal, which gains 0.24 eV with its self-interaction avoided. So it may belong or pass to the host, and those charges may not be stable. In such a compound of V, HSE06's gap may be too wide as well as too narrow, and the levels' depths err with it."], "on_the_method": {"known_error": "This sort of defect wasn't checked systematically, but donors' levels deeper than 0.1 eV were 0.3 eV from measured ones on average, and anion vacancies' 0.5 eV."}}, "run_times": {"this_property": ["Our DFT code, r²SCAN single point (14 atoms, 60 k-points): 9 s on 4 vCPUs (AMD EPYC).", "Our DFT code, HSE06 single point with band energies (14 atoms, 180 k-points, bands at 3 k-points): 1.7 min on 16 vCPUs (AMD EPYC).", "Our DFT code, r²SCAN single point with band energies (14 atoms, 180 k-points, bands at 4 k-points): 14 s on 4 vCPUs (AMD EPYC).", "Our DFT code, r²SCAN DFPT Γ-point phonons, permittivity and Born charges with their ground state (14 atoms, 128 k-points, further k-points of its own for the field's response): 36 s on 16 vCPUs (AMD EPYC).", "pydefect, finite-size charge corrections, 59 runs: 2 to 3 s each on 4 vCPUs, summing to 2.4 min.", "Its runs, timed or not, include those on the perfect crystal, and the semilocal search for the defect's structures."]}}